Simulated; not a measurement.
{"formula": "Y2ZnGa8", "space_group": "P4/mmm", "property": "electric field gradients and quadrupole couplings", "method": {"name": "r²SCAN", "program": "dft", "known_error": "In our tests on 74 crystals, 83 quadrupole couplings of various elements lay typically 10% from the measured ones, and within 25% four times in five, though small ones can be far off."}, "notes": ["The gradients are for atoms at rest. Vzz is the tensor's principal value of largest size. A coupling is the size of eQVzz/h, for the isotope's tabulated quadrupole moment Q (Stone, IAEA, INDC(NDS)-0833, 2021). A site's number counts its element's sites in the structure's order."], "caution": "Some of these results are doubtful; see the notes after them.", "values": {"sites": {"Y": {"Vzz_1e21_V_per_m2": -0.94, "asymmetry": 0.0}, "Zn": {"Vzz_1e21_V_per_m2": 0.05, "asymmetry": 0.0, "isotope": "67Zn", "quadrupole_coupling_size_MHz": 0.159, "highest_NQR_line_MHz": 0.048}, "Ga1": {"Vzz_1e21_V_per_m2": 8.26, "asymmetry": 0.11, "Vzz_axis": "at right angles to c", "isotope": "69Ga", "quadrupole_coupling_size_MHz": 34.2, "highest_NQR_line_MHz": 17.1}, "Ga2": {"Vzz_1e21_V_per_m2": 6.03, "asymmetry": 0.0, "Vzz_axis": "along c", "isotope": "69Ga", "quadrupole_coupling_size_MHz": 24.9, "highest_NQR_line_MHz": 12.5}, "Ga3": {"Vzz_1e21_V_per_m2": 7.33, "asymmetry": 0.16, "Vzz_axis": "at right angles to c", "isotope": "69Ga", "quadrupole_coupling_size_MHz": 30.3, "highest_NQR_line_MHz": 15.2}}}, "structure": {"cell": {"a": 4.373, "c": 10.918}, "sites": [["Y", "2g", 0, 0, 0.311], ["Zn", "1a", 0, 0, 0], ["Ga", "2e", 0, 0.5, 0.5], ["Ga", "2h", 0.5, 0.5, 0.3026], ["Ga", "4i", 0, 0.5, 0.125]], "relaxed_in": "r²SCAN", "starting_structure": "a calculated one from the Alexandria database"}, "ground_state": {"method": "r²SCAN", "program": "dft", "energy_above_hull_meV_per_atom": 88, "magnetic_order": "none"}, "notes_on_the_results": {"notes": ["By Löwdin's projections, Ga1's p orbital along the axis of Vzz holds 0.53 electrons, and the two across it 0.72 each on average; Ga2's p orbital along the axis of Vzz holds 0.58 electrons, and the two across it 0.71 each on average; Ga3's p orbital along the axis of Vzz holds 0.57 electrons, and the two across it 0.79 each on average. These counts move charge from anions to cations, so they compare only between sites with like neighbours, and to about 0.03 electron. In our tests such counts followed large changes of a gradient, but not always those of about 10%.", "At Y and Zn, a coarser mesh of k-points may change the gradient by up to a quarter, or by 0.04 × 10²¹ V/m² where it is small."]}, "run_times": {"this_property": ["r²SCAN single point with electric field gradients (11 atoms, 968 k-points): 12 s on 16 vCPUs (AMD EPYC).", "r²SCAN single point with electric field gradients (11 atoms, 432 k-points): 19 s on 4 vCPUs (AMD EPYC).", "r²SCAN single point (11 atoms, 432 k-points): 26 s on 4 vCPUs (AMD EPYC).", "Together these used 6.2 vCPU-minutes."]}}